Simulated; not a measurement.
{"material": "amorphous As₃₈Ge₃₁Se₃₁", "family": "infrared chalcogenide glasses", "design": {"base": "Se", "second": "As", "second_percent": 38, "third": "Ge", "third_percent": 31, "fourth": null, "fourth_percent": 0}, "nominal_atomic_percent": {"As": 38.0, "Ge": 31.0, "Se": 31.0}, "method": "One cell of this glass, which learned potentials quenched from the melt and DFT then relaxed. One cell's values scatter about the glass's. The melts were cooled under a load, which was chosen to bring six trial glasses near their measured densities. So fast a quench leaves more disorder than a real glass has, and the composition may really crystallise or unmix. VASP then calculated the cells in r²SCAN+rVV10 at one k-point, without spin. A cell counts as relaxed if no force is over 0.15 eV/Å. A learned potential proposes how the ions follow a strain or a field, and directions in which it slides are pinned. That can leave one cell's modulus a fifth too high. The moduli are Voigt's averages, an upper bound. Neighbours are counted within 0.4 Å of the sum of their covalent radii but not across four-membered rings, and their means are over the atoms. The mean bond length averages each kind of bond's median. The formation energy is from the elements' crystals and molecules, whose runs had their own cutoff and k-meshes, with no correction. The electrons' responses are plain r²SCAN's. The spectrum is of independent electrons on a finer mesh, with the empty bands raised by HSE06's shift. Tauc's line is fitted where α is 100,000 to 400,000 per cm. The index is at 1550 nm, from that spectrum alone. The index leaves out the defects' absorption, below the Tauc gap or under 0.25 eV in r²SCAN. A nearly gapless cell's index can be a fifth from the others'.", "check_against_measurements": {"summary": "Against measurements on chalcogenide films and glasses, this method's mean error, and its root-mean-square error in a change, were: density 3% low and 4% (32 cases, and 1 with no value); Young's modulus 14% low and 20% (32 cases); index 7% high and 11% (18 cases); dielectric constant κ 4% high and 24% (8 cases, and 2 with no value); Tauc gap 22% low and 29% (27 cases). Over amorphous materials of all sorts, they were 1% high and 2% for 50 bond lengths, and 1% high and 13% for 53 coordination numbers. Between like materials the Tauc gap did no better than predicting no change. There were too few cases to judge dielectric constant κ. No formation energy or thermal conductivity was compared.", "properties": {"density": {"bar": "met", "least_change_taken_as_resolved": "10%"}, "Young's modulus": {"bar": "missed, with an error in a change of 20%, against a bar of 13% and 44% for predicting no change", "least_change_taken_as_resolved": "22%"}, "refractive index": {"bar": "missed, with an error in a change of 11%, against a bar of 3.5% and 22% for predicting no change", "least_change_taken_as_resolved": "13%"}, "mean bond length": {"bar": "missed, with an error in a change of 2.7% among films, against a bar of 2% and 22% for predicting no change", "least_change_taken_as_resolved": "4%"}, "mean coordination number": {"bar": "missed, with an error in a change of 13% (15% among films), against a bar of 10% and 69% for predicting no change", "least_change_taken_as_resolved": "17%"}}, "failed": {"Tauc gap, between like materials": "an error in a change of 29%, against a bar of 9% and 24% for predicting no change"}}, "doubts": ["Its gap in r²SCAN is under 0.25 eV on the spectrum's finer mesh, and defect levels often inflate such a cell's ε∞, which here is 12.1."], "atoms_in_the_cell": {"As": 38, "Ge": 31, "Se": 31}, "density_g_per_cm3": 4.715, "youngs_modulus_gpa": 31.793, "mean_coordination": 3.0, "mean_bond_length_angstrom": 2.453, "formation_energy_ev_per_atom": -0.009, "static_dielectric_constant": 16.266, "refractive_index": 3.895, "tauc_gap_ev": 0.736, "bulk_modulus_gpa": 23.659, "shear_modulus_gpa": 12.458, "electronic_dielectric_constant": 12.142, "hse06_gap_between_levels_at_gamma_ev": 0.728, "failures": [], "structure_from_the_learned_potential": {"cubic_cell_side_angstrom": 13.825, "positions_angstrom": {"As": [[4.582, 3.662, 13.743], [7.371, 4.514, 2.511], [5.407, 1.118, 7.746], [3.155, 2.186, 7.646], [11.997, 10.943, 13.495], [9.899, 6.512, 9.909], [9.139, 0.537, 13.625], [12.672, 1.844, 7.871], [8.855, 10.067, 0.697], [13.129, 9.029, 5.286], [6.508, 5.742, 4.528], [9.108, 3.833, 7.303], [10.894, 10.761, 1.908], [4.581, 4.39, 9.849], [10.55, 1.864, 6.663], [4.17, 6.045, 3.515], [11.033, 5.378, 8.051], [3.573, 0.28, 2.512], [2.632, 0.519, 10.145], [1.162, 3.809, 12.536], [2.303, 3.218, 0.841], [10.522, 5.614, 4.514], [3.01, 7.29, 11.946], [3.653, 6.277, 7.491], [8.63, 2.576, 9.396], [10.159, 9.654, 12.455], [9.827, 7.458, 3.115], [7.219, 2.109, 3.103], [11.849, 8.492, 2.094], [0.02, 9.808, 7.557], [2.676, 0.865, 0.291], [1.456, 8.754, 4.048], [3.373, 8.479, 5.696], [5.879, 0.698, 1.483], [4.473, 13.056, 9.027], [7.759, 5.968, 8.846], [0.295, 5.435, 5.575], [9.323, 13.765, 7.553]], "Ge": [[0.8, 13.238, 13.351], [9.291, 6.033, 1.05], [6.122, 2.407, 9.713], [11.019, 7.671, 13.673], [1.244, 6.054, 7.691], [5.957, 9.457, 9.037], [11.376, 12.33, 7.306], [5.334, 5.378, 1.454], [5.464, 7.494, 12.201], [0.887, 12.75, 10.842], [4.991, 10.132, 4.527], [10.968, 0.768, 4.376], [3.352, 12.408, 6.927], [0.435, 5.889, 13.668], [9.525, 4.284, 10.89], [3.999, 0.187, 12.132], [11.989, 4.371, 2.981], [6.654, 12.101, 11.676], [3.341, 4.814, 11.962], [11.195, 13.236, 13.017], [2.862, 11.696, 2.306], [6.414, 5.64, 10.893], [8.257, 10.89, 6.286], [12.717, 13.332, 9.291], [7.918, 12.24, 0.104], [0.404, 2.931, 5.975], [12.429, 3.777, 9.336], [2.503, 10.098, 7.309], [9.501, 1.524, 2.085], [3.857, 4.136, 6.253], [12.156, 6.735, 6.006]], "Se": [[10.773, 13.487, 10.648], [4.963, 12.44, 5.148], [12.487, 12.894, 5.259], [10.382, 10.114, 7.067], [10.624, 3.694, 1.133], [1.292, 11.162, 0.579], [12.989, 2.304, 3.818], [0.778, 10.5, 10.672], [6.305, 7.419, 0.599], [12.854, 7.131, 12.236], [4.451, 9.927, 2.208], [6.958, 11.47, 8.243], [3.584, 9.624, 9.428], [7.32, 9.493, 4.585], [6.975, 7.83, 7.614], [13.82, 5.677, 2.195], [2.072, 0.517, 6.256], [6.188, 1.15, 11.808], [3.18, 3.921, 3.981], [1.472, 11.166, 4.229], [7.82, 4.524, 12.531], [11.643, 3.437, 11.568], [6.966, 12.578, 2.282], [8.533, 13.112, 5.375], [2.35, 7.256, 0.414], [4.45, 11.806, 12.743], [0.082, 7.786, 8.857], [12.837, 0.728, 0.322], [0.902, 4.41, 9.448], [6.215, 3.916, 6.046], [6.796, 9.309, 11.315]]}}, "structure_relaxed_by_dft": {"cubic_cell_side_angstrom": 13.852, "positions_angstrom": {"As": [[4.573, 3.778, 13.604], [7.406, 4.513, 2.472], [5.304, 1.121, 7.712], [3.036, 2.134, 7.588], [11.987, 11.014, 13.542], [9.873, 6.461, 9.947], [9.053, 0.555, 13.579], [12.704, 1.724, 7.933], [8.879, 10.063, 0.751], [13.349, 9.09, 5.199], [6.518, 5.733, 4.504], [9.024, 3.727, 7.53], [10.935, 10.759, 1.947], [4.401, 4.624, 9.684], [10.586, 1.859, 6.739], [4.182, 6.112, 3.462], [10.947, 5.241, 8.105], [3.605, 0.345, 2.465], [2.543, 0.533, 10.128], [1.121, 3.819, 12.592], [2.368, 3.248, 0.802], [10.572, 5.592, 4.474], [2.974, 7.44, 11.946], [3.586, 5.999, 7.631], [8.506, 2.591, 9.635], [10.174, 9.64, 12.519], [9.837, 7.245, 2.857], [7.238, 2.13, 3.073], [11.899, 8.461, 2.125], [0.15, 9.807, 7.475], [2.697, 0.893, 0.247], [1.634, 8.97, 3.952], [3.509, 8.57, 5.582], [5.935, 0.752, 1.471], [4.424, 13.092, 9.036], [7.665, 5.938, 8.951], [0.011, 5.485, 5.674], [9.371, 13.803, 7.708]], "Ge": [[0.796, 13.295, 13.345], [9.883, 5.851, 0.743], [5.979, 2.56, 9.612], [11.271, 7.732, 13.667], [1.11, 5.958, 7.759], [5.992, 9.446, 9.059], [11.385, 12.32, 7.436], [5.354, 5.39, 1.405], [5.475, 7.444, 12.16], [0.838, 12.733, 10.847], [5.075, 10.194, 4.464], [11.024, 0.631, 4.441], [3.358, 12.401, 6.894], [0.477, 5.907, 13.737], [9.515, 4.338, 11.127], [3.988, 0.236, 12.076], [12.12, 4.33, 3.051], [6.715, 12.04, 11.708], [3.203, 4.943, 11.864], [11.137, 13.292, 13.135], [2.952, 11.805, 2.255], [6.345, 5.423, 11.018], [8.282, 10.889, 6.33], [12.663, 13.309, 9.435], [7.917, 12.224, 0.115], [0.309, 3.041, 6.059], [12.327, 3.664, 9.396], [2.608, 10.074, 7.282], [9.515, 1.464, 2.056], [3.833, 3.995, 6.179], [11.968, 7.041, 6.105]], "Se": [[10.716, 13.437, 10.754], [5.01, 12.481, 5.147], [12.579, 12.841, 5.471], [10.381, 10.102, 7.192], [10.905, 3.644, 1.092], [1.384, 11.229, 0.534], [13.08, 2.266, 3.913], [0.737, 10.482, 10.726], [6.237, 7.472, 0.569], [13.022, 7.148, 12.194], [4.552, 10.033, 2.129], [6.863, 11.486, 8.174], [3.633, 9.619, 9.439], [7.425, 9.567, 4.534], [6.993, 7.809, 7.642], [0.035, 5.758, 2.232], [1.96, 0.404, 6.262], [6.088, 1.318, 11.67], [3.126, 4.004, 3.922], [1.534, 11.383, 4.139], [8.218, 4.857, 13.064], [11.604, 3.349, 11.661], [7.072, 12.698, 2.342], [8.545, 13.144, 5.529], [2.399, 7.284, 0.415], [4.45, 11.861, 12.65], [0.15, 7.826, 8.875], [12.858, 0.745, 0.326], [0.758, 4.393, 9.555], [6.197, 3.865, 5.972], [6.826, 9.348, 11.348]]}}, "run_times": ["melt and quench on a learned NEP in LAMMPS, and an anneal on PET-MAD-S 1.6, 6 runs (100 atoms): 1,113 to 1,692 s each on 4 vCPUs (AMD EPYC).", "r²SCAN+rVV10 relaxation in VASP, 6 runs (100 atoms): 284 to 802 s each on 16 vCPUs (AMD EPYC, Intel Xeon).", "r²SCAN response to a field in VASP, 4 runs (100 atoms): 1,277 to 2,892 s each on 16 vCPUs (AMD EPYC, Intel Xeon).", "r²SCAN+rVV10 force constants in VASP, 4 runs (100 atoms): 408 to 748 s each on 16 vCPUs (AMD EPYC, Intel Xeon).", "r²SCAN+rVV10 elastic constants in VASP, 6 runs (100 atoms): 665 to 1,054 s each on 16 vCPUs (AMD EPYC, Intel Xeon).", "HSE06 levels in VASP, 4 runs (100 atoms): 122 to 208 s each on 16 vCPUs (AMD EPYC, Intel Xeon).", "r²SCAN optical spectrum in VASP, 4 runs (100 atoms): 311 to 581 s each on 16 vCPUs (AMD EPYC, Intel Xeon)."]}